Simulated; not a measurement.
{"material": "amorphous Si₉₅Sc₅ oxynitride with 8% N", "family": "silicate, aluminate and oxynitride glasses", "design": {"Al": 0, "Mg": 0, "Sr": 0, "La": 0, "Y": 0, "Sc": 5, "Ta": 0, "Ti": 0, "nitrogen": 8}, "nominal_atomic_percent": {"Si": 32.77, "Sc": 1.73, "O": 60.27, "N": 5.24}, "method": "A learned potential (a NEP fitted to r²SCAN) cooled 16 melts of about 400 atoms from 4184 K at 7 K/ps in LAMMPS. Anions were kept from pairing in the melts, and any percentage of N in the name is of the anions. The densities and neighbours are the potential's, at 300 K, over the 16 that stayed amorphous. The mean coordination counts the anions around a cation, which lie within 2.75 Å of Sc and 2.1 Å of Si, or 0.1 Å more for nitrogen. The neighbours are counted in the same way. The rest are means over small cells, which the potential quenched faster. r²SCAN in the DFT code relaxed the atoms without spin, in a cell whose volume the potential had set, and HSE06 was run on the result. A gap lies between a cell's highest filled and lowest empty levels at Γ, so tail and defect states count. The formation energy is from the elements' crystals and O₂ and N₂ molecules, with no correction. The quench is many orders of magnitude faster than any real melt's, and the glass has no hydrogen or pores, so a deposited film may be denser or lighter. This composition may crystallise, unmix or lose nitrogen when it is really melted.", "check_against_measurements": {"summary": "This method's density was compared with 56 measurements on bulk silicate, aluminate and oxynitride glasses, of which 23 were new after the potential's last refit. It was 4% low on average and 11% low at worst, in the only glass with Ta, and a change between two glasses was off by 3.7% (root mean square). Only one glass had Ti, and every one with nitrogen also had Mg, Sr, Sc, Y or La. The number density is the same quantity over the known mean mass, so it has the same errors. No deposited film was compared, and nor was any gap, formation energy or coordination number.", "properties": {"density": {"bar": "met", "least_change_taken_as_resolved": "8%"}, "number density": {"bar": "met", "least_change_taken_as_resolved": "8%"}}}, "density_g_per_cm3": {"mean": 2.336, "standard_error": 0.011}, "atoms_per_nm3": {"mean": 69.108, "standard_error": 0.318}, "mean_coordination": {"mean": 4.036, "standard_error": 0.003}, "formation_energy_ev_per_atom": {"mean": -2.741, "standard_error": 0.016}, "r2scan_gap_ev": {"mean": 3.358, "standard_error": 0.402}, "hse06_gap_ev": {"mean": 4.436, "standard_error": 0.404}, "each_glass_density_g_per_cm3": [2.324, 2.306, 2.321, 2.312, 2.322, 2.313, 2.404, 2.362, 2.284, 2.425, 2.369, 2.268, 2.366, 2.332, 2.367, 2.3], "neighbours": {"Sc": {"O": {"number": 4.297, "distance_angstrom": 2.128}, "N": {"number": 0.477, "distance_angstrom": 2.171}}, "Si": {"O": {"number": 3.552, "distance_angstrom": 1.628}, "N": {"number": 0.445, "distance_angstrom": 1.727}}}, "small_cells": {"asked": 6, "relaxed": 6, "with_hse06": 6, "whose_relaxation_ended_early": 0, "with_crystalline_order": 0}, "run_times": ["a learned potential's quench at 7 K/ps in LAMMPS, 4 melts to a run, 4 runs (400 atoms): 3,552 to 3,651 s each on 4 vCPUs (AMD EPYC).", "a learned potential's quench of 6 small cells in LAMMPS (81 atoms): 199 s on 4 vCPUs (AMD EPYC).", "r²SCAN relaxation, 6 runs (79 to 81 atoms): 34 to 63 s each on 16 vCPUs (Intel Xeon).", "r²SCAN single point, 6 runs (79 to 81 atoms): 8 to 12 s each on 16 vCPUs (Intel Xeon).", "HSE06 single point, 6 runs (79 to 81 atoms): 26 to 40 s each on 16 vCPUs (Intel Xeon)."]}